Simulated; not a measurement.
{"formula": "Eu9MgB20O41S2", "space_group": "P6_3/m", "property": "the elastic constants, and the bulk, shear and Young's moduli", "method": {"name": "small strains, starting from the crystal as relaxed in revPBE+D3", "program": "our DFT code", "run_in": "revPBE+D3", "as_run": ["Our DFT code strained the relaxed crystal, in revPBE+D3."], "in_general": "The cell is strained slightly along each independent direction, its atoms are relaxed, and the elastic constants are read from the stresses, in the ground state's own method and magnetic order. The moduli are Hill's means for a dense polycrystal at 0 K. They say how a perfect crystal gives at first, and nothing of when it yields or breaks. Our DFT code, VASP or ABINIT gives the forces and stresses, and our own scripts fit the constants to them. Outside our DFT code they also relax the atoms, and they correct VASP's stress for its cutoff.", "caveats": ["The ground state's runs didn't search the filling of the open d or f shell, so a state of lower energy, perhaps with a gap, may have been missed."]}, "notes": ["Our DFT code strained the relaxed crystal, in revPBE+D3."], "values": {"bulk_modulus_in_GPa": null, "shear_modulus_in_GPa": null, "Young's_modulus_in_GPa": null}, "structure": {"cell": {"a": 8.296, "c": 25.109}, "sites": [["Eu", "6h", 0.0847, 0.3168, 0.25], ["Eu", "12i", 0.108, 0.7674, 0.6015], ["Mg", "2b", 0, 0, 0], ["B", "4f", "1/3", "2/3", 0.5281], ["B", "12i", 0.1368, 0.5008, 0.7001], ["B", "12i", 0.1337, 0.7268, 0.0398], ["B", "12i", 0.1453, 0.6288, 0.135], ["O", "4f", "1/3", "2/3", 0.5857], ["O", "6h", 0.4177, 0.3907, 0.25], ["O", "12i", 0.0272, 0.3958, 0.655], ["O", "12i", 0.0784, 0.8525, 0.0534], ["O", "12i", 0.1172, 0.5937, 0.0761], ["O", "12i", 0.1782, 0.6959, 0.6967], ["O", "12i", 0.1851, 0.4812, 0.1531], ["O", "12i", 0.2002, 0.7282, 0.5109], ["S", "4e", 0, 0, 0.1833]], "relaxed_in": "revPBE+D3", "starting_structure": "a measured one from the Crystallography Open Database"}, "notes_on_the_results": {"notes": ["Stiffness: no result. A strained cell's electrons did not reach self-consistency."]}, "run_times": {"this_calculation": ["Our DFT code, revPBE+D3 relaxation in a fixed cell for the elastic constants, 2 runs (146 atoms, 50 k-points, spin-polarised): 75 min (10 steps) and 76 min (8 steps) on 16 vCPUs (Intel Xeon).", "Our DFT code, revPBE+D3 relaxation in a fixed cell for the elastic constants, with its SCF unconverged, 4 runs (146 atoms, 50 k-points, spin-polarised): 37 to 84 min each on 32 vCPUs (AMD EPYC), summing to 4.4 h.", "Together these used 180 vCPU-hours."]}}